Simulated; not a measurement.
{"formula": "Cs2NaSb", "space_group": "P6_3/mmc", "property": "relaxed structure and formation energy", "method": {"name": "r²SCAN+rVV10", "program": "dft"}, "notes": ["A learned potential took the relaxation's first steps, and DFT finished it. No distortion of lower symmetry was looked for, except any that an order of spins or orbitals brings, so the crystal may be unstable against one.", "The values with spin–orbit coupling rest on a further run, with no atom moved. All the others leave it out.", "The hull is built from a list of measured and predicted phases of these elements, in the same method. Most of those were relaxed by a learned potential and then loosely by DFT, which in a few left the potential's cell as it was.", "The formation energy is relative to bcc Cs, bcc Na and rhombohedral Sb.", "Without spin–orbit coupling, a narrow gap in r²SCAN+rVV10 of a compound of Sb, Te, Hg or Tl can be too wide as well as too narrow.", "With spin–orbit coupling a gap in r²SCAN+rVV10 is usually too narrow, so it needn't be nearer the real one than the gap without."], "structure": {"cell": {"a": 5.76, "c": 12.361}, "sites": [["Cs", "4f", "1/3", "2/3", 0.5858], ["Na", "2b", 0, 0, 0.25], ["Sb", "2c", "1/3", "2/3", 0.25]], "relaxed_in": "r²SCAN+rVV10", "before_relaxation": {"source": "a calculated one, made by putting other elements into a structure from the Materials Project or the Crystallography Open Database and relaxing it with the learned potential PET-OMat", "space_group": "P6_3/mmc", "cell": {"a": 5.84, "c": 12.916}, "sites": [["Cs", "4f", "1/3", "2/3", 0.5909], ["Na", "2b", 0, 0, 0.25], ["Sb", "2c", "1/3", "2/3", 0.25]]}}, "values": {"formation_energy_eV_per_atom": -0.574, "energy_above_hull_meV_per_atom": 0, "cohesive_energy_eV_per_atom": 1.95, "band_gap_eV": 0.84, "gap_is_direct": true, "least_direct_gap_eV": 0.84, "density_g_per_cm3": 3.84, "volume_Å3_per_atom": 44.4, "magnetic_order": "none", "formation_energy_with_spin_orbit_eV_per_atom": -0.576, "band_gap_with_spin_orbit_eV": 0.69, "least_direct_gap_with_spin_orbit_eV": 0.69, "dimensions_of_bonding": 3, "is_polar": false, "nearest_neighbours_Å": {"Na–Sb": 3.33, "Cs–Sb": 3.9}, "neighbours": {"Cs": "4 Sb (3 at 3.90 and 1 at 4.15 Å), 3 Na at 3.90 Å and 4 Cs (3 at 3.95 and 1 at 4.06 Å)", "Na": "3 Sb at 3.33 Å and 6 Cs at 3.90 Å", "Sb": "3 Na at 3.33 Å and 8 Cs (6 at 3.90 and 2 at 4.15 Å)"}, "lowest_mixture_of_other_formulas": [{"formula": "Cs3Sb", "space_group": "Pmmn", "share_of_atoms": 0.667, "formation_energy_eV_per_atom": -0.578, "structure_is_from": "our own calculations"}, {"formula": "Na3Sb", "space_group": "P6_3/mmc", "share_of_atoms": 0.333, "formation_energy_eV_per_atom": -0.56, "structure_is_from": "the Materials Project"}], "energy_above_that_mixture_meV_per_atom": -2}, "notes_on_the_results": {"notes": ["Learned potentials relaxed some other structures of this formula and put them higher, and DFT didn't calculate them. The nearest is in space group Imm2, and is estimated to lie about 155 meV per atom higher.", "The relaxed crystal is itself among the listed phases, one from OQMD.", "No moments survive from a start with parallel spins.", "The band gap is direct, at Γ."], "on_the_method": {"known_error": "On compounds with a large volume per atom in our tests, it missed measured formation enthalpies by 0.06 eV per atom and volumes by 1.7% on average. Its competing phases and elements may have used any of our builds. Put on one zero, their energies agreed within 0.13 meV per atom in nine of ten, but about one magnetic run in fifty ended in another state."}}, "run_times": {"relaxation_and_ground_state": ["The learned potential PET-MAD, first guess at the structure, which DFT may not use (8 atoms): 16 s on 4 vCPUs (AMD EPYC).", "r²SCAN+rVV10 single point, 2 runs (8 atoms): 8 s (50 k-points) and 11 s (32 k-points, spin-polarised) on 4 vCPUs (Intel Xeon).", "r²SCAN+rVV10 relaxation (8 atoms, 75 k-points, 5 steps): 8 s on 4 vCPUs (AMD EPYC).", "r²SCAN+rVV10 relaxation (8 atoms, 147 k-points, 4 steps): 4 s on 16 vCPUs (AMD EPYC).", "r²SCAN+rVV10 single point with band energies (8 atoms, 108 k-points, bands at 60 k-points): 10 s on 16 vCPUs (Intel Xeon).", "r²SCAN+rVV10 single point with band energies (8 atoms, 108 k-points, bands at 28 k-points): 18 s on 4 vCPUs (Intel Xeon).", "r²SCAN+rVV10+SOC single point with band energies, 2 runs (8 atoms, 50 k-points): 7 s (bands at 11 k-points) and 11 s (with a search for the band edges over many further k-points) on 16 vCPUs (Intel Xeon).", "Together these used 13 vCPU-minutes."]}}